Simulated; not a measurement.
{"title": "Electromigration: the electrons' wind on dissolved Pd as it jumps into a vacancy of Nb", "method": "Plane-wave PAW DFT, at 570 eV with a Fermi–Dirac smearing of 0.1 eV and no spin–orbit coupling, in a cell of 64 sites at the cold lattice. r²SCAN relaxed this named jump's ends, from shaken starts, and its path, by a nudged elastic band of five images, and searched its start and top for lower electronic states. Other routes through the crystal weren't searched here. On a spline through that band, and with no further relaxation, 11 images (half of them by symmetry) gave self-consistent Hamiltonians on 5×5×5 k-points, which the program projected on s, p and d orbitals on 2×2×2. The highest energy is that of a parabola through the top three. The wind is from our own script, and not from that program. It sets each Hamiltonian into the infinite crystal, solves for the scattered waves at the Fermi level (broadened by 0.06 eV) to all orders, fills them as a current would with one relaxation time for all, and sums their work on the atom and its yielding neighbours. Between images it interpolates the Hamiltonians by a cubic, and takes more points of that wherever the force peaks. PBEsol, RPBE and LAK take the same path, scaled to each one's own volume of the crystal, and start from the same spin state. This is a jump in the bulk, whereas atoms in a thin line mostly move along its boundaries and faces. LAK's energies aren't given.", "our tests": "From cells of 64 sites to ones of 108 or 125, r²SCAN's K changed by 1 to 11% for the own atoms of Al, Cu and Mo, by 9 µΩ·cm (over half of a value near zero) for Rh's, and by 40% for Ni in NiAl. From about 100 sites to twice as many, it changed by 7% for that jump and by 4% for one of Al in CuAl2. Twice as many images changed it by 2% or less for Mn in Cu and Nb in Al3Nb, by 3 and 12 µΩ·cm (17% and nearly all, of values near zero) for Ir in IrAl and Rh in RhSi, and by 6 to 48% for Co in Cu, Rh, Ir, W and Co2Si, whose electronic state seems to switch on the way. A band of 11 images changed it by at most 5% in five crooked jumps, and twice the broadening raised Mo's by 11%. On unrelaxed jumps in PBEsol, a rough second route through the program's own linear response gave the force at the top within about 15% in Cu and Al and 35% in Mo. The single relaxation time is untested, and matters most where electrons and holes nearly cancel.", "lab check": "This method missed its lab check. Against 14 firmly measured effective charges times resistivities, nearly all in noble or simple metals, the main method had the wrong sign in 1 (sodium, whose cold cell distorted), and erred by a factor of 1.7 on average, with a wrong sign counted as tenfold. Against 14 less certain ones it had the wrong sign in 4, and the factor was 3.3. In transition metals its sign was wrong in 3 of 4. Most measurements include the direct force, and laboratories differ severalfold. We found none for Ru, Mo, Rh, Ir, W or a compound.", "host": {"formula": "Nb", "structure": "bcc", "space group": "Im-3m (229)", "a, b and c in r²SCAN, Å": [3.304, 3.304, 3.304]}, "jump": {"sites": "from the Nb site to another", "length, Å": 2.86, "in units of a, b and c": [0.5, 0.5, 0.5]}, "result": {"about": "K is the current's work over the whole jump, divided by the jump's length, the charge e and the current density. It's negative where the atom is pushed along the electrons' flow, towards the anode, and K over the metal's resistivity is the wind's part of this jump's effective charge Z*. The field's direct force isn't in it. An element's measured Z* combines all the jumps that carry it through the crystal, and a solute's also has the flow of vacancies around it.", "the wind's coefficient K, in µΩ·cm, for a current along the jump": {"r²SCAN": 47, "PBEsol": 39, "RPBE": 44, "LAK": 56}, "K with the Fermi level 0.05 eV lower and higher, in r²SCAN": [49, 45], "direction": "As calculated, with the current along the jump, the wind pushes it against the electrons' flow in each method, and their range is 37% of their mean. K's real sign may be the opposite, since this method often had the wrong sign against the few, uncertain measurements in transition metals.", "the size of its mean force at 10 MA/cm², in r²SCAN, eV/µm": 0.047, "the highest energy over the start, with no current, eV": {"r²SCAN": 1.16, "PBEsol": 1.14, "RPBE": 1.01}, "rates": {"about": "The common logarithm of (kT/h) exp(−E/kT), per second, for this jump once the vacancy is there, with the highest energy as E. The prefactor is assumed, so it may be a power of ten or two off. In our tests, larger cells changed such barriers by up to 7%, or by up to about 2.5 powers of ten at 105 °C.", "105 °C": {"r²SCAN": -2.6, "PBEsol": -2.3, "RPBE": -0.6}, "400 °C": {"r²SCAN": 4.5, "PBEsol": 4.6, "RPBE": 5.6}}}, "along the path, in r²SCAN": {"the atom's progress along the jump at each image, Å": [-0.03, 0.19, 0.46, 0.79, 1.11, 1.43, 1.75, 2.08, 2.4, 2.67, 2.9], "energy at each image, eV": [0.0, 0.12, 0.43, 0.84, 1.1, 1.16, 1.1, 0.84, 0.43, 0.12, 0.0], "K in each stretch between images, µΩ·cm": [-62, -5, 78, 99, 75, 75, 99, 78, -5, -63], "its nearest atoms in r²SCAN, Å": {"at the start": ["1 Nb at 2.85", "3 Nb at 2.86", "3 Nb at 2.87", "3 Nb at 3.21", "2 Nb at 3.28", "1 Nb at 3.29"], "at the top": ["6 Nb at 2.79"]}, "the whole defect's resistivity, µΩ·cm per at.%": {"by our script, with Ziman's formula, along the jump": {"at the start": 7.42, "at the middle image": 9.51}, "at the start, as a mean over directions": {"by that formula": 7.36, "by the program's own solver, in r²SCAN": 7.25}}}, "series": ["The electrons' wind on dissolved Pd in conductors for wiring", "The electrons' wind on atoms that jump 2.86 Å into a vacancy of Nb"], "structures, in r²SCAN": {"crystal": {"primitive vectors, Å": [[-1.6522, 1.6522, 1.6522], [1.6522, -1.6522, 1.6522], [1.6522, 1.6522, -1.6522]], "atoms, Å": ["Nb 0 0 0"], "supercell, in primitive vectors": [[4, 0, 0], [0, 4, 0], [0, 0, 4]]}, "the jump's two sites, Å": [[0.0, 0.0, 0.0], [1.6522, 1.6522, 1.6522]], "the atom and its nearest at the start, from its first site": ["Pd -0.019 -0.02 -0.018", "Nb -1.664 -1.662 -1.663", "Nb 1.65 -1.656 -1.659", "Nb -1.659 -1.658 1.653", "Nb -1.657 1.648 -1.66", "Nb 1.632 -1.679 1.634", "Nb -1.681 1.632 1.633", "Nb 1.633 1.633 -1.684", "Nb 3.183 0.094 0.097", "Nb 0.093 3.185 0.095", "Nb 0.093 0.092 3.19", "Nb -0.006 -3.299 -0.008", "Nb -3.299 -0.008 -0.01", "Nb -0.01 -0.009 -3.305"], "the atom and its nearest at the top, from its first site": ["Pd 0.826 0.826 0.826", "Nb 1.627 -1.721 1.627", "Nb 0.026 3.372 0.025", "Nb 3.377 0.028 0.027", "Nb -1.726 1.624 1.625", "Nb 1.626 1.625 -1.728", "Nb 0.026 0.027 3.379", "Nb 1.613 -1.543 -1.543", "Nb 0.039 3.195 3.196", "Nb -1.546 1.611 -1.545", "Nb 3.198 0.041 3.197", "Nb -1.547 -1.546 1.614", "Nb 3.199 3.198 0.039", "Nb -1.577 -1.576 -1.57", "Nb 3.229 3.228 3.222", "Nb 0.028 -3.337 0.026", "Nb 1.625 4.99 1.626", "Nb 0.024 0.024 -3.338", "Nb 1.629 1.628 4.99", "Nb -3.341 0.025 0.023", "Nb 4.993 1.628 1.63"]}, "run_times": ["r²SCAN relaxation of the perfect crystal (1 atoms): 4 s on 8 vCPUs (AMD EPYC).", "r²SCAN relaxations and nudged elastic band in the DFT code (63 atoms): 5,293 s on 16 vCPUs (Intel Xeon 6975P-C).", "r²SCAN single points along a jump, with their models in local orbitals, in the DFT code (63 atoms): 1,359 s on 16 vCPUs (Intel Xeon 6975P-C).", "PBEsol stresses of the perfect crystal, for its volume, in the DFT code (1 atoms): 7 s on 8 vCPUs (AMD EPYC).", "PBEsol single points along a jump, with their models in local orbitals, in the DFT code (63 atoms): 1,045 s on 16 vCPUs (AMD EPYC 9755).", "RPBE stresses of the perfect crystal, for its volume, in the DFT code (1 atoms): 7 s on 8 vCPUs (AMD EPYC).", "RPBE single points along a jump, with their models in local orbitals, in the DFT code (63 atoms): 1,444 s on 16 vCPUs (Intel Xeon).", "LAK stresses of the perfect crystal, for its volume, in the DFT code (1 atoms): 10 s on 8 vCPUs (AMD EPYC).", "LAK single points along a jump, with their models in local orbitals, in the DFT code (63 atoms): 1,898 s on 16 vCPUs (AMD EPYC 9755).", "r²SCAN residual resistivity in the DFT code (63 atoms): 203 s on 16 vCPUs (Intel Xeon 6975P-C)."]}